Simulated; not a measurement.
{"formula": "Ca3SbN", "space_group": "Pm-3m", "property": "quasiparticle band gap", "method": {"name": "G₀W₀ from r²SCAN, without phonons or spin–orbit coupling, but for the values that name the coupling", "program": "dft", "known_error": "In our tests on 16 semiconductors with heavy atoms, none an oxide, G₀W₀ from r²SCAN missed the measured band gap by 0.2 eV on average without spin–orbit coupling, and by 0.13 with it."}, "notes": ["For the gap with spin–orbit coupling, each band edge is moved as the coupling moves it in r²SCAN.", "The DFT code gives the quasiparticle levels, and our own scripts extrapolate them in plane waves and k-points and interpolate them onto a denser mesh of k-points."], "caution": "The crystal's structure or ground state is in some doubt; see the notes after the results.", "structure": {"cell": {"a": 4.846}, "sites": [["Ca", "3c", 0, 0.5, 0.5], ["Sb", "1a", 0, 0, 0], ["N", "1b", 0.5, 0.5, 0.5]], "relaxed_in": "r²SCAN", "starting_structure": "a calculated one from the Materials Project"}, "values": {"band_gap_eV": 1.49, "gap_type": "direct", "valence_top_at": "Γ", "conduction_bottom_at": "Γ", "least_direct_gap_eV": 1.49, "numerical_error_eV": 0.06, "quasiparticle_weight_at_valence_top": 0.75, "quasiparticle_weight_at_conduction_bottom": 0.78, "gap_between_the_same_states_in_r²SCAN_eV": 0.74, "gap_between_the_same_states_with_bare_exchange_eV": 6.6, "band_gap_with_spin_orbit_eV": 1.38, "least_direct_gap_with_spin_orbit_eV": 1.38}, "ground_state": {"method": "r²SCAN", "program": "dft", "energy_above_hull_meV_per_atom": 0, "band_gap_eV": 0.74, "band_gap_with_spin_orbit_eV": 0.64, "magnetic_order": "none"}, "notes_on_the_results": {"notes": ["On 256 k-points, with the screening and the empty bands cut off at 100 eV, G₀W₀'s gap is an unconverged 1.21 eV. Extrapolating the mesh, from 125 and 256 points, changes that by +0.01 eV. Extrapolating the basis, by runs with harder PAW files and cutoffs of up to 400 eV on a coarser mesh, and by a remainder that is fitted to higher cutoffs in small cells, changes it by +0.26 eV. The numerical error is about ±0.06 eV, mostly from the basis.", "The remaining notes are on the crystal's structure and ground state.", "Learned potentials relaxed some other structures of this formula and put them higher, and DFT didn't calculate them, so one may still be lower."]}, "run_times": {"this_property": ["G₀W₀@r²SCAN quasiparticle energies with their ground state, 6 runs (5 atoms): from 5 s (4 k-points, 283 bands, 100 eV screening cutoff) to 50 s (4 k-points, 2,096 bands, 400 eV screening cutoff) on 4 vCPUs (Intel Xeon), summing to 1.8 min.", "G₀W₀@r²SCAN quasiparticle energies with their ground state (5 atoms, 256 k-points, 283 bands, 100 eV screening cutoff): 14 s on 16 vCPUs (Intel Xeon).", "r²SCAN single point with band energies (5 atoms, 256 k-points, bands at 24 k-points): 6 s on 4 vCPUs (Intel Xeon).", "r²SCAN+SOC single point with band energies (5 atoms, 128 k-points, with a search for the band edges over many further k-points): 3 s on 16 vCPUs (AMD EPYC).", "Together these used 12 vCPU-minutes."]}}